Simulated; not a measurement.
{"formula": "Ti3FeNi12", "space_group": "P4/mmm", "property": "magnetic ground state among collinear orders", "method": {"name": "r²SCAN", "program": "dft", "known_error": "On metals of V to Ni other than oxides and halides in our tests, it told rightly whether a magnet has a net moment or is an antiferromagnet in 82 of 96, made strong magnets' net moments 14% too large on average, and gave moments to 13 of 22 that have no magnetic order. Its competing phases and elements may have used any of our builds. Put on one zero, their energies agreed within 0.13 meV per atom in nine of ten, but about one magnetic run in fifty ended in another state."}, "notes": ["The moments are spins alone, and a site's is that within a sphere whose radius is about 0.4 of its atom's shortest bond.", "A label such as Ti2 counts that element's sites, in the structure's order.", "r²SCAN puts the magnetic metals Cr, Fe and Co too low in energy beside many of their compounds, so one that has been made can seem unstable, most of all where that element is among its competing phases.", "Plain r²SCAN's moments in the antiferromagnetic metals that we tested were about right where the measured ones are large, but 1 to 2 μB too high where those are about 2 μB or less. Plain r²SCAN also gives moments, small or large, to many metals that have no magnetic order."], "caution": "Some of these results are doubtful; see the notes after them.", "values": {"magnetic_order": "antiferromagnetic", "kind_of_order_is_decided_in_this_method": false, "net_moment_μB_per_formula_unit": 0.0, "site_moments_μB": {"Ti2": [0.05, -0.05], "Fe": [3.31, -3.31], "Ni2": [0.69, -0.69], "Ni3": [0.04, -0.04], "Ni5": [0.44, -0.44]}, "list_of_orders": [{"order": "the ground state's order (spins opposed in none of the Fe–Ni5 pairs at 2.48 Å, none of the Fe–Ni2 pairs at 2.52 Å, none of the Fe–Fe pairs at 3.56 Å and all of the Ni5–Ni5 pairs at 10.76 Å)", "energy_meV_per_magnetic_atom": -0.9}, {"order": "parallel spins", "energy_meV_per_magnetic_atom": 0}, {"order": "spins opposed in none of the Fe–Ni5 pairs at 2.48 Å, 1/4 of the Fe–Ni2 pairs at 2.52 Å, half of the Fe–Fe pairs at 3.56 Å and all of the Ni5–Ni5 pairs at 10.76 Å (0.4 μB on only 3/5 of the Ni)", "energy_meV_per_magnetic_atom": 84}, {"order": "spins opposed in all of the Fe–Ni5 pairs at 2.48 Å, all of the Fe–Ni2 pairs at 2.52 Å, none of the Fe–Fe pairs at 3.56 Å and none of the Ni5–Ni5 pairs at 10.76 Å (0.3 μB on Fe and 0.2 μB on Ni)", "energy_meV_per_magnetic_atom": 745}]}, "structure": {"cell": {"a": 3.559, "c": 14.219}, "sites": [["Ti", "1a", 0, 0, 0], ["Ti", "2g", 0, 0, 0.2533], ["Fe", "1b", 0, 0, 0.5], ["Ni", "1c", 0.5, 0.5, 0], ["Ni", "1d", 0.5, 0.5, 0.5], ["Ni", "2h", 0.5, 0.5, 0.2511], ["Ni", "4i", 0, 0.5, 0.1256], ["Ni", "4i", 0, 0.5, 0.3782]], "relaxed_in": "r²SCAN", "starting_structure": "a calculated one from the Alexandria database"}, "ground_state": {"method": "r²SCAN", "program": "dft", "energy_above_hull_meV_per_atom": 19}, "notes_on_the_results": {"notes": ["By their coarse meshes of k-points, the list's energies can be several meV off.", "The magnetic order is undecided, since the lowest states are too close to rank with confidence. One of them has a net moment of 5.3 μB per formula unit, and the values are for another. Spins are parallel out to 13.55 Å, and opposed in all of the Fe–Fe pairs at 14.22 Å and in all of the Ni2–Ni2 pairs at 14.22 Å. That leaves out the Ni atoms with smaller moments. The spins form alternating (001) layers, 14.2 Å apart.", "This is the lowest state found from nine collinear starts. The list's distances and energies, per magnetic atom, are from rougher runs with fewer k-points, on the structure relaxed from parallel spins. With the full k-points, and relaxed only where that promised a gain, this state lies 1.3 meV per magnetic atom below parallel spins. Relaxing this order promised next to no gain, so its structure is the one to which the parallel start relaxed. The list leaves out further states, from +101 up. The atoms that count as magnetic here are all of the Fe and 1/12 of the Ni."]}}